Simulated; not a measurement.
{"formula": "CrRu6Al5", "space_group": "Cmmm", "property": "relaxed structure and formation energy", "method": {"name": "r²SCAN", "program": "dft", "known_error": "On alloys and other crystals with few anions or none in our tests, it missed measured formation enthalpies by 0.05 eV per atom and volumes by 1.5% on average. Its competing phases and elements may have used any of our builds. Put on one zero, their energies agreed within 0.13 meV per atom in nine of ten, but about one magnetic run in fifty ended in another state."}, "notes": ["A learned potential took the relaxation's first steps, and DFT finished it. No distortion of lower symmetry was looked for, except any that an order of spins or orbitals brings, so the crystal may be unstable against one.", "The hull is built from a list of measured and predicted phases of these elements, in the same method. Most of those were relaxed by a learned potential and then loosely by DFT, which in a few left the potential's cell as it was.", "In our tests the cohesive energies of 22 transition metals missed by 0.4 eV per atom on average, and a compound carries its elements' errors in proportion.", "The states at the Fermi level are averaged over about 0.1 eV.", "A label such as Ru1 counts that element's sites, in the structure's order.", "The formation energy is relative to antiferromagnetic bcc Cr, hcp Ru and fcc Al.", "Our list of phases has no other structure of this formula, so none was compared.", "r²SCAN puts the magnetic metals Cr, Fe and Co too low in energy beside many of their compounds, so one that has been made can seem unstable, most of all where that element is among its competing phases. In our tests, the formation energies of CoSb, Co₂P, Zr₂Co, HfCo₂, FeGe, FeSi and Cr₃Si lay about 0.1 to 0.2 eV per atom above measured ones, but those of Pt's alloys with Cr or Fe (CrPt₃, FePt, FePt₃ and Fe₃Pt) lay about as far below."], "structure": {"cell": {"a": 4.203, "b": 12.605, "c": 5.954}, "sites": [["Cr", "2a", 0, 0, 0], ["Ru", "4l", 0, 0.5, 0.2453], ["Ru", "8n", 0, 0.1642, 0.2486], ["Al", "2d", 0, 0, 0.5], ["Al", "4i", 0, 0.3322, 0], ["Al", "4j", 0, 0.334, 0.5]], "relaxed_in": "r²SCAN", "before_relaxation": {"source": "a calculated one from the Alexandria database", "space_group": "Cmmm", "cell": {"a": 4.23, "b": 12.683, "c": 6.014}, "sites": [["Cr", "2a", 0, 0, 0], ["Ru", "4l", 0, 0.5, 0.2466], ["Ru", "8n", 0, 0.1644, 0.2486], ["Al", "2d", 0, 0, 0.5], ["Al", "4i", 0, 0.3328, 0], ["Al", "4j", 0, 0.3336, 0.5]]}}, "values": {"formation_energy_eV_per_atom": -0.602, "energy_above_hull_meV_per_atom": 2, "cohesive_energy_eV_per_atom": 5.54, "band_gap_eV": 0.0, "states_at_fermi_level_per_eV_per_atom": 0.55, "unenhanced_sommerfeld_coefficient_mJ_per_K2_per_mol_of_atoms": 1.3, "density_g_per_cm3": 8.35, "volume_Å3_per_atom": 13.14, "magnetic_order": "none", "dimensions_of_bonding": 3, "is_polar": false, "nearest_neighbours_Å": {"Cr–Ru": 2.54, "Ru–Al": 2.55}, "neighbours": {"Cr": "8 Ru (4 at 2.54 and 4 at 2.56 Å) and 6 Al at 2.98 Å", "Ru1": "2 Cr at 2.56 Å, 6 Al (2 at 2.57, 2 at 2.58 and 2 at 2.59 Å) and 6 Ru (1 at 2.92, 4 at 2.95 and 1 at 3.03 Å)", "Ru2": "1 Cr at 2.54 Å, 7 Al at 2.55 to 2.61 Å and 6 Ru at 2.95 to 3.02 Å", "Al1": "8 Ru (4 at 2.55 and 4 at 2.59 Å), 4 Al at 2.97 Å and 2 Cr at 2.98 Å", "Al2": "8 Ru (6 at 2.57 and 2 at 2.58 Å), 4 Al (2 at 2.95 and 2 at 2.98 Å) and 2 Cr at 2.98 Å", "Al3": "8 Ru (6 at 2.58 and 2 at 2.61 Å) and 6 Al (2 at 2.97 and 4 at 2.98 Å)"}, "lowest_mixture_of_other_formulas": [{"formula": "RuAl", "space_group": "Pm-3m", "share_of_atoms": 0.5, "formation_energy_eV_per_atom": -0.712, "structure_is_from": "the Materials Project"}, {"formula": "CrRu3Al2", "space_group": "Cmmm", "share_of_atoms": 0.5, "formation_energy_eV_per_atom": -0.496, "structure_is_by_analogy": true}], "energy_above_that_mixture_meV_per_atom": 2}, "notes_on_the_results": {"notes": ["The relaxed crystal is itself among the listed phases, one from Alexandria.", "No lower state came from starting with parallel or opposed spins. The first, coarse run had moments, which died in the relaxation."]}, "run_times": {"relaxation_and_ground_state": ["The learned potential PET-OMat, first guess at the structure, which DFT may not use (12 atoms): 12 s on 4 vCPUs (Intel Xeon).", "r²SCAN single point, 5 runs (12 atoms): from 11 s (420 k-points, light settings) to 23 s (540 k-points) on 4 vCPUs (AMD EPYC), summing to 82 s.", "r²SCAN single point, 11 runs (spin-polarised, light settings): from 10 s (12 atoms, 320 k-points) to 33 s (24 atoms, 192 k-points) on 16 vCPUs (AMD EPYC), summing to 3.7 min.", "r²SCAN relaxation, 4 runs (12 atoms, spin-polarised): from 17 s (270 k-points, 5 steps) to 26 s (192 k-points, 9 steps) on 16 vCPUs, summing to 93 s.", "r²SCAN single point, 3 runs (12 atoms, spin-polarised, light settings): from 26 s (300 k-points) to 30 s (324 k-points) on 16 vCPUs (AMD EPYC), summing to 83 s.", "r²SCAN single point with band energies (12 atoms, 320 k-points, bands at 244 k-points): 11 s on 16 vCPUs (AMD EPYC).", "Together these used 1.9 vCPU-hours."]}}